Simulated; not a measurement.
{"formula": "Ti4MnRu5", "space_group": "P4/mmm", "property": "Bader charges", "method": {"name": "r²SCAN, with Bader's analysis of the density", "program": "our DFT code", "known_error": "In our tests on over 100 crystals, our DFT code's and VASP's mean charges of an element differed by 0.01 e in the median, and by about 0.3 e at most, in perchlorates, where our DFT code's match a calculation with all the electrons."}, "notes": ["Sites are numbered by element in the order of the structure's list, and are given only where an element's atoms differ by 0.05 e or more.", "A Bader charge is not an oxidation state: in a salt it's usually smaller, and in an alloy it also counts how the atoms share the space.", "Our own script averages the atoms' charges, and gives any maximum of the density on a bond between two like atoms of a non-metal or metalloid to those atoms.", "Electrons between the atoms, as in an electride, count as an atom's unless the density has a maximum there.", "The remaining notes are on the crystal's structure and ground state.", "A non-collinear magnetic order, of which none was calculated, may be lower.", "r²SCAN can give a metal moments that are too large, or that the real one lacks, and can choose the wrong order."], "caution": "The crystal's structure or ground state is in some doubt; see the notes after the results.", "structure": {"cell": {"a": 3.063, "c": 15.25}, "sites": [["Ti", "2g", 0, 0, 0.1957], ["Ti", "2g", 0, 0, 0.3985], ["Mn", "1a", 0, 0, 0], ["Ru", "1d", 0.5, 0.5, 0.5], ["Ru", "2h", 0.5, 0.5, 0.1025], ["Ru", "2h", 0.5, 0.5, 0.3004]], "relaxed_in": "r²SCAN", "starting_structure": "a calculated one from the Alexandria database"}, "values": {"mean_charges_e": {"Ti": 1.45, "Mn": 0.66, "Ru": -1.29}, "charges_of_unlike_sites_e": {"Ru1": -1.41, "Ru2": -1.14, "Ru3": -1.39}, "mean_basin_volumes_Å3": {"Ti": 9.0, "Mn": 11.0, "Ru": 19.2}}, "ground_state": {"method": "r²SCAN", "program": "our DFT code", "energy_above_hull_meV_per_atom": 6, "magnetic_order": "antiferromagnetic"}, "notes_on_the_results": {"notes": ["The remaining notes are on the crystal's structure and ground state.", "In its magnetic order, a distortion shifts atoms by up to 0.02 Å, which is averaged out in the structure that is given."]}, "run_times": {"this_property": ["Our DFT code, r²SCAN single point with Bader charges (40 atoms, 180 k-points, spin-polarised): 2.1 min on 16 vCPUs (AMD EPYC)."]}}